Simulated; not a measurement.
{"formula": "Sr2RuO4", "space_group": "I4/mmm", "property": "core-level shift in X-ray photoemission", "of": {"line": "O 1s", "reference": "IrO₂, in space group 136"}, "method": {"name": "r²SCAN without spin–orbit coupling, with a core electron lifted to the Fermi level on one atom in a supercell of 56 atoms, and the valence electrons relaxed (ΔSCF). Our own script subtracts the reference crystal's result", "program": "VASP 6.6.1", "known_error": "Our only tests on magnets were ten lines of Fe, Co, Ni, NiO, Co₃Sn₂S₂, CuBi₂O₄ and VN (to which r²SCAN gives moments), of which divalent Cu's lay 1.5 eV below the measured one, and the others from 0.7 below to 0.4 above, while in ionic oxides without moments most lines were about 1 eV too high."}, "notes": ["The spins were started in the crystal's ferromagnetic order. The reference, IrO₂, is calculated with no moments allowed, so any shift includes what the moments themselves do.", "The sites of O are numbered as the structure lists them, and a value without a site is the mean over its atoms.", "A positive shift is a higher binding energy than the reference's. The initial-state part is from the level's depth in the ground state, and the screening part is positive where the hole is screened less well than in the reference. Satellites, vibrations and surfaces are left out.", "The level's depth is from the crystal's own cell, and the screening part from two runs of the supercell with the same settings, with the hole and without. There the hole's atom is a species of its own, and the others may have softer PAW files.", "The reference was calculated at its measured structure.", "The remaining notes are on the crystal's structure and ground state.", "Without a U, r²SCAN can turn an insulating oxide or halide with moments into a metal.", "r²SCAN can give a metal moments that are too large, or that the real one lacks, and can choose the wrong order."], "caution": "Some of these results are doubtful; see the notes after them.", "structure": {"cell": {"a": 3.89, "c": 12.692}, "sites": [["Sr", "4e", 0, 0, 0.3538], ["Ru", "2a", 0, 0, 0], ["O", "4c", 0, 0.5, 0], ["O", "4e", 0, 0, 0.1618]], "relaxed_in": "r²SCAN", "starting_structure": "a measured one from the Crystallography Open Database"}, "values": {"binding_energy_from_the_fermi_level_eV": 529.07, "binding_energy_shift_eV": -0.93, "initial_state_part_eV": -1.41, "screening_part_eV": 0.48, "binding_energy_from_the_fermi_level_by_site_eV": {"O1": 529.59, "O2": 528.54}, "binding_energy_shift_by_site_eV": {"O1": -0.41, "O2": -1.46}, "initial_state_part_by_site_eV": {"O1": -0.86, "O2": -1.96}, "screening_part_by_site_eV": {"O1": 0.45, "O2": 0.51}, "counted_from": "the Fermi level", "reference_counted_from": "the Fermi level"}, "ground_state": {"method": "r²SCAN", "program": "our DFT code", "energy_above_hull_meV_per_atom": 0, "magnetic_order": "ferromagnetic", "kind_of_order_is_decided_in_this_method": false}, "notes_on_the_results": {"notes": ["A magnetic oxide or halide that has no gap here may be a false metal, whose orbitals can rearrange throughout the supercell once the hole lowers the symmetry, and so make the hole too cheap. A cell of 28 atoms gives the same cost within 0.1 eV, which shows no sign of such a rearrangement. It doesn't tell whether the real crystal has a gap.", "The remaining notes are on the crystal's structure and ground state.", "The magnetic order is undecided, since the lowest states are too close to rank with confidence.", "The Ru ions lie on a symmetry axis and, by a rough count from the net moment, may have their d level partly filled, and no run started from a Jahn–Teller distortion that alternates from ion to ion. So r²SCAN could have missed a gap that needs such a distortion, or an order of the orbitals or charges.", "The ground state leaves out spin–orbit coupling, which is strong on Ru, and can change or remove the moments, and with them the order and any gap."]}, "run_times": {"this_property": ["VASP, r²SCAN ground state with its core levels, 2 runs: 61 s (6 atoms, 1,408 k-points) and 1.7 min (7 atoms, 972 k-points, spin-polarised) on 16 vCPUs (AMD EPYC).", "VASP, r²SCAN ΔSCF core-level binding energy from a ground state and a core-hole run, 5 runs: from 14 min (28 atoms, 60 k-points, spin-polarised) to 25 min (56 atoms, 32 k-points, spin-polarised) on 16 vCPUs, summing to 86 min.", "Together these used 24 vCPU-hours.", "Its runs, timed or not, include those on its reference."]}}